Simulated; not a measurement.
{"formula": "BaSrPd3P3", "space_group": "Immm", "property": "Bader charges", "method": {"name": "r²SCAN, with Bader's analysis of the density", "program": "our DFT code", "known_error": "In our tests on over 100 crystals, our DFT code's and VASP's mean charges of an element differed by 0.01 e in the median, and by about 0.3 e at most, in perchlorates, where our DFT code's match a calculation with all the electrons."}, "notes": ["Sites are numbered by element in the order of the structure's list, and are given only where an element's atoms differ by 0.05 e or more.", "A Bader charge is not an oxidation state: in a salt it's usually smaller, and in an alloy it also counts how the atoms share the space.", "Our own script averages the atoms' charges, and gives any maximum of the density on a bond between two like atoms of a non-metal or metalloid to those atoms.", "Electrons between the atoms, as in an electride, count as an atom's unless the density has a maximum there."], "structure": {"cell": {"a": 4.243, "b": 4.324, "c": 34.766}, "sites": [["Ba", "4i", 0, 0, 0.0746], ["Sr", "4j", 0.5, 0, 0.1789], ["Pd", "2b", 0, 0.5, 0.5], ["Pd", "2d", 0.5, 0, 0.5], ["Pd", "4i", 0, 0, 0.2508], ["Pd", "4i", 0, 0, 0.3878], ["P", "4i", 0, 0, 0.4613], ["P", "4j", 0.5, 0, 0.2873], ["P", "4j", 0.5, 0, 0.3518]], "relaxed_in": "r²SCAN", "starting_structure": "a calculated one, made by putting other elements into a structure from the Materials Project or the Crystallography Open Database and relaxing it with the learned potential PET-OMat"}, "values": {"mean_charges_e": {"Ba": 1.29, "Sr": 1.42, "Pd": -0.3, "P": -0.6}, "charges_of_unlike_sites_e": {"Pd1": -0.16, "Pd2": -0.16, "Pd3": -0.23, "Pd4": -0.5, "P1": -0.58, "P2": -0.44, "P3": -0.79}, "mean_basin_volumes_Å3": {"Ba": 23.6, "Sr": 17.5, "Pd": 19.7, "P": 19.8}}, "ground_state": {"method": "r²SCAN", "program": "our DFT code", "energy_above_hull_meV_per_atom": 20, "magnetic_order": "none"}, "run_times": {"this_property": ["Our DFT code, r²SCAN single point with Bader charges (16 atoms, 256 k-points): 21 s on 16 vCPUs (AMD EPYC)."]}}